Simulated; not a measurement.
{"material": "amorphous SiO₂/largely crystalline HfO₂ with an oxide layer of 75% Na and 25% Dy", "family": "dipole layers between amorphous silica and largely crystalline hafnia", "design": {"dopant": "Na", "codopant": "Dy", "share": 25}, "added_cations_1e14_per_cm2": {"Dy": 1.81, "Na": 5.44}, "method": "Learned potentials made this structure. NEP89 quenched the two films, and PET-MAD relaxed them, and then, with every mass set to 25 u, melted the middle of the stack at 5000 K, held it at 3200 K for 4.5 ps, cooled it to 1400 K in 9 ps and then to 100 K, and relaxed it. r²SCAN in our DFT code at 500 eV (PAW, Γ point, dipole correction) then relaxed it for up to 12 steps, towards 0.12 eV/Å. Atoms tagged 0 stayed where the potentials put them, and those tagged 2 moved as one body. The undoped stacks' and crystalline oxides' values were calculated beforehand in our DFT code, with the same PAW files. A threshold shift is the vacuum step of a blank, which is the same stack with a layer of HfO₂, less this stack's. The learned potential is poor for open 4f shells, so it melted Y in place of Dy, and only the DFT relaxation tells the two apart. There Dy is trivalent, with its 4f electrons held in the core, so their levels are left out of the gap.", "check_against_measurements": "This method missed its check: for six elements, differences between mean shifts were 0.32 V off, where 0.25 was allowed and predicting no change gives 0.44. That supports a large change's direction, and not its size. The other quantities are unchecked. Measured with Dy alone, in other stacks: about −0.25 V from a 1 nm cap, of which an unknown share reached the interface (Van Elshocht et al., Journal of Vacuum Science and Technology B 27, 209, 2009). No measured shift was compared for Na.", "limits": "There is no silicon channel, gate metal or fixed charge, and the layer was put at the interface by hand. The potentials have no explicit long-range electrostatics. PET-MAD's energies favour large dipoles more than r²SCAN's do, so it probably exaggerates differences between layers. The slab's free faces can set its gap. The melt's height is fixed by an assumed volume for each oxide, which the added thickness mostly repeats.", "note": "This is one small glass. Its step scatters from glass to glass by 0.6 to 1.2 V, depending on the layer, so only the mean of many is a prediction. A state's shares are as our DFT code divides it among the atoms, and another division would give other shares.", "caution": "Some of these results are doubtful; see the notes after them.", "zero_of_the_shifts": "The blank only adds HfO₂ to HfO₂, which should shift nothing, yet its vacuum step lies 0.26 ± 0.05 V from that of the stack with no layer, for an unknown cause. So the zero of these shifts is unsure by about that much, and those from the blank were mostly more negative than the measured ones.", "threshold_shift_of_all_cells_V": {"mean": -1.34, "standard_error": 0.082, "cells": 127, "mean_from_the_stack_with_no_layer": -1.087}, "r2SCAN": {"vacuum_step_hafnia_less_silica_eV": -0.52, "slab_gap_eV": 4.434, "highest_filled_state_shares": {"O": 0.95, "Si": 0.0, "Hf": 0.05, "Dy": 0.0, "Na": 0.0}, "lowest_empty_state_shares": {"O": 0.64, "Si": 0.21, "Hf": 0.05, "Dy": 0.01, "Na": 0.1}, "threshold_shift_V": -1.16, "largest_force_left_eV_per_angstrom": 0.285, "dopants": {"Dy": {"effective_coordination_number": 6.65, "oxygen_bond_angstrom": 2.354, "share_of_its_oxygens_on_Si": 0.5, "share_of_its_oxygens_on_Hf": 0.83}, "Na": {"effective_coordination_number": 3.94, "oxygen_bond_angstrom": 2.389, "share_of_its_oxygens_on_Si": 0.94, "share_of_its_oxygens_on_Hf": 0.28}}, "Si_O_Si_bridges": 41, "oxygens_on_one_Si": 14, "O_O_bonds": 0}, "structure_from_the_learned_potentials": {"cell_angstrom": [10.5, 10.5, 28.0], "elements": "O O Si O O Si O Si Si O O O Si O O O O O O O O O O Si O O O O O Si Si O Si Si O O O O Si O O O O Si Si O Si Si Si O O Si Si O Si O O O Si O O O Si O Si O O Si O O O Si O O Hf O O O Hf O Hf O O O O O O Hf O O Hf O O O O O Hf O Hf O Hf O Hf O Hf Hf O Hf Hf Hf O Hf O O Hf O O Hf O Hf O Hf O O O O O O O O Hf Hf O Hf O O O O Hf O Hf O O O Dy Na O Na O O O Na Na Na O O Dy Na", "tags": "10111001000001111011110001100110010111100010001010000010110100100001101012122121121112211211112112221122221222212121212211221221111211122221121211111111111111", "positions_angstrom": [[6.749, 7.359, 11.29], [4.267, 9.809, 8.721], [2.889, 0.114, 11.669], [0.074, 0.494, 14.871], [1.67, 0.481, 12.658], [1.011, 0.326, 6.674], [6.202, 9.382, 6.8], [8.713, 10.333, 12.01], [4.406, 6.244, 7.142], [1.91, 1.123, 5.572], [3.037, 5.492, 7.533], [6.726, 3.792, 5.113], [10.164, 8.204, 6.561], [1.232, 6.55, 9.788], [9.974, 9.595, 12.737], [1.591, 8.813, 14.103], [8.52, 3.719, 11.481], [7.624, 4.59, 7.531], [2.602, 9.314, 10.623], [7.462, 10.207, 13.031], [2.307, 3.722, 13.838], [2.809, 1.113, 10.256], [8.337, 10.475, 7.791], [10.288, 6.881, 9.102], [7.386, 8.302, 8.84], [1.881, 4.014, 9.294], [8.428, 9.428, 10.728], [5.408, 3.419, 7.394], [9.9, 5.67, 8.096], [1.26, 7.476, 15.007], [8.614, 3.751, 13.131], [10.489, 1.35, 7.379], [3.357, 1.663, 6.099], [2.086, 5.289, 10.394], [8.288, 2.269, 6.459], [1.195, 4.702, 11.666], [3.595, 5.5, 10.762], [1.289, 6.146, 13.991], [7.854, 7.972, 10.359], [9.252, 4.658, 5.609], [2.946, 2.609, 7.38], [0.332, 9.541, 5.948], [2.468, 7.385, 16.132], [2.288, 4.052, 7.708], [7.985, 3.82, 6.141], [8.599, 2.178, 9.095], [7.906, 2.404, 10.625], [4.647, 9.438, 7.18], [2.802, 10.258, 9.265], [0.233, 6.815, 5.926], [1.908, 10.267, 7.898], [6.268, 4.406, 8.384], [8.918, 1.454, 7.697], [4.84, 5.424, 5.777], [1.131, 4.714, 13.285], [10.433, 8.205, 8.175], [0.231, 2.787, 17.182], [6.527, 3.795, 9.827], [7.622, 9.087, 7.454], [9.175, 6.991, 10.249], [4.16, 0.255, 6.327], [5.475, 5.844, 8.351], [0.68, 10.098, 13.696], [4.175, 7.852, 6.933], [10.364, 5.351, 6.564], [8.543, 8.26, 6.401], [1.026, 4.237, 6.707], [3.71, 3.09, 14.422], [7.732, 4.936, 13.791], [4.233, 2.712, 5.183], [9.067, 1.307, 11.402], [5.255, 3.833, 5.798], [8.164, 2.884, 16.814], [6.611, 0.851, 22.827], [6.953, 2.456, 18.778], [6.614, 4.351, 22.837], [1.36, 0.849, 22.828], [8.097, 9.362, 16.894], [2.656, 9.592, 22.458], [0.144, 9.494, 17.312], [6.734, 6.15, 18.704], [9.381, 2.599, 21.068], [5.55, 0.826, 19.116], [6.556, 1.741, 11.246], [4.853, 2.91, 13.279], [9.053, 7.851, 22.88], [6.659, 6.098, 20.875], [4.281, 4.209, 17.575], [5.441, 4.353, 19.225], [6.656, 9.601, 20.87], [1.39, 6.182, 18.812], [0.684, 0.884, 19.188], [2.596, 4.635, 18.494], [5.421, 7.924, 19.145], [6.66, 2.608, 20.873], [3.293, 1.744, 15.24], [9.336, 4.381, 17.626], [1.408, 6.095, 20.875], [2.658, 2.595, 22.461], [6.612, 7.852, 22.829], [6.84, 9.586, 18.586], [0.191, 4.339, 19.282], [7.907, 9.598, 22.454], [4.128, 9.594, 21.068], [10.494, 0.849, 21.354], [7.908, 2.597, 22.458], [5.85, 1.173, 15.162], [7.908, 6.098, 22.46], [2.657, 6.093, 22.463], [10.493, 7.848, 21.354], [3.801, 7.845, 22.885], [4.46, 0.924, 16.779], [3.806, 4.343, 22.887], [8.09, 0.821, 18.655], [5.242, 7.845, 21.357], [0.146, 7.85, 19.209], [4.13, 6.096, 21.075], [6.014, 1.048, 13.115], [1.36, 7.845, 22.83], [10.497, 4.348, 21.358], [2.695, 7.747, 18.856], [1.478, 9.542, 18.721], [9.052, 0.846, 22.879], [9.379, 9.599, 21.062], [3.229, 2.293, 17.858], [3.8, 0.84, 22.881], [1.41, 2.605, 20.874], [0.108, 5.984, 17.332], [4.317, 0.151, 12.369], [3.029, 9.994, 17.516], [4.058, 8.03, 17.421], [5.247, 4.348, 21.362], [8.044, 5.971, 17.093], [1.484, 2.704, 18.721], [4.38, 4.147, 15.49], [4.133, 2.598, 21.074], [1.406, 9.596, 20.871], [9.056, 4.346, 22.881], [5.242, 0.846, 21.355], [7.936, 7.81, 18.901], [9.379, 7.828, 17.336], [1.363, 4.348, 22.836], [5.419, 9.523, 17.034], [9.38, 6.098, 21.071], [9.357, 0.705, 16.733], [4.605, 7.534, 10.516], [7.872, 2.414, 13.728], [1.06, 2.376, 15.126], [7.957, 4.302, 19.058], [5.64, 2.672, 17.235], [10.183, 7.625, 15.411], [8.441, 7.339, 13.761], [0.472, 2.519, 10.66], [6.421, 5.231, 11.686], [5.068, 6.15, 17.333], [10.212, 3.926, 13.613], [6.646, 3.388, 15.258], [4.514, 3.01, 10.751]]}, "structure_after_r2SCAN": {"cell_angstrom": [10.5, 10.5, 28.0], "elements": "O O Si O O Si O Si Si O O O Si O O O O O O O O O O Si O O O O O Si Si O Si Si O O O O Si O O O O Si Si O Si Si Si O O Si Si O Si O O O Si O O O Si O Si O O Si O O O Si O O Hf O O O Hf O Hf O O O O O O Hf O O Hf O O O O O Hf O Hf O Hf O Hf O Hf Hf O Hf Hf Hf O Hf O O Hf O O Hf O Hf O Hf O O O O O O O O Hf Hf O Hf O O O O Hf O Hf O O O Dy Na O Na O O O Na Na Na O O Dy Na", "tags": "10111001000001111011110001100110010111100010001010000010110100100001101012122121121112211211112112221122221222212121212211221221111211122221121211111111111111", "positions_angstrom": [[6.675, 7.224, 11.243], [4.267, 9.809, 8.721], [2.903, 0.119, 11.621], [-0.201, 0.646, 14.443], [1.671, 0.533, 12.551], [1.011, 0.326, 6.674], [6.202, 9.382, 6.8], [8.677, 10.366, 12.011], [4.406, 6.244, 7.142], [1.91, 1.123, 5.572], [3.037, 5.492, 7.533], [6.726, 3.792, 5.113], [10.164, 8.204, 6.561], [1.277, 6.596, 9.69], [10.019, 9.555, 12.416], [1.482, 8.918, 14.031], [8.537, 3.71, 11.358], [7.624, 4.59, 7.531], [2.589, 9.31, 10.598], [7.611, 10.437, 13.266], [2.104, 3.727, 13.494], [2.876, 1.116, 10.215], [8.337, 10.475, 7.791], [10.288, 6.881, 9.102], [7.386, 8.302, 8.84], [1.896, 4.014, 9.29], [8.024, 9.457, 10.874], [5.408, 3.419, 7.394], [9.9, 5.67, 8.096], [0.888, 7.574, 14.78], [8.493, 3.883, 12.985], [10.489, 1.35, 7.379], [3.357, 1.663, 6.099], [2.052, 5.32, 10.353], [8.288, 2.269, 6.459], [0.983, 4.836, 11.508], [3.541, 5.515, 10.807], [1.163, 6.24, 13.831], [7.772, 7.944, 10.368], [9.252, 4.658, 5.609], [2.946, 2.609, 7.38], [0.332, 9.541, 5.948], [1.814, 7.432, 16.144], [2.288, 4.052, 7.708], [7.985, 3.82, 6.141], [8.599, 2.178, 9.095], [7.908, 2.376, 10.597], [4.647, 9.438, 7.18], [2.804, 10.258, 9.252], [0.233, 6.815, 5.926], [1.908, 10.267, 7.898], [6.268, 4.406, 8.384], [8.918, 1.454, 7.697], [4.84, 5.424, 5.777], [0.948, 4.817, 13.124], [10.433, 8.205, 8.175], [-0.092, 3.328, 16.633], [6.478, 3.77, 9.813], [7.622, 9.087, 7.454], [9.195, 7.096, 10.263], [4.16, 0.255, 6.327], [5.475, 5.844, 8.351], [0.581, 10.165, 13.479], [4.175, 7.852, 6.933], [10.364, 5.351, 6.564], [8.543, 8.26, 6.401], [1.026, 4.237, 6.707], [3.566, 3.251, 14.041], [7.517, 5.071, 13.463], [4.233, 2.712, 5.183], [9.057, 1.301, 11.351], [5.255, 3.833, 5.798], [7.78, 3.094, 16.465], [6.161, 1.206, 22.314], [6.599, 2.728, 18.278], [6.164, 4.706, 22.324], [0.91, 1.204, 22.314], [7.483, 9.454, 16.236], [2.205, 9.946, 21.945], [-0.531, 9.931, 16.811], [6.281, 6.39, 18.171], [8.931, 2.954, 20.555], [5.071, 1.146, 18.576], [6.56, 1.691, 11.194], [4.817, 3.031, 13.006], [8.602, 8.206, 22.366], [6.209, 6.452, 20.362], [3.824, 4.557, 17.117], [4.976, 4.733, 18.735], [6.206, 9.956, 20.357], [0.967, 6.581, 18.262], [0.218, 1.271, 18.707], [2.151, 4.991, 18.042], [4.987, 8.226, 18.682], [6.21, 2.962, 20.36], [3.284, 1.861, 14.814], [8.916, 4.682, 17.165], [0.958, 6.45, 20.362], [2.208, 2.95, 21.948], [6.162, 8.207, 22.315], [6.421, 9.811, 18.069], [-0.248, 4.714, 18.793], [7.457, 9.952, 21.94], [3.678, 9.948, 20.555], [10.044, 1.204, 20.84], [7.458, 2.952, 21.944], [5.95, 1.364, 15.073], [7.458, 6.453, 21.947], [2.206, 6.448, 21.95], [10.043, 8.203, 20.841], [3.351, 8.2, 22.372], [4.12, 1.191, 16.578], [3.356, 4.698, 22.374], [7.583, 0.999, 17.969], [4.792, 8.2, 20.844], [-0.312, 8.235, 18.671], [3.68, 6.45, 20.561], [5.966, 1.135, 13.082], [0.909, 8.2, 22.317], [10.046, 4.703, 20.845], [2.238, 8.178, 18.575], [0.895, 9.95, 18.193], [8.602, 1.2, 22.366], [8.929, 9.954, 20.549], [2.758, 2.644, 17.318], [3.35, 1.195, 22.368], [0.96, 2.96, 20.361], [-0.489, 6.36, 16.914], [4.333, 0.119, 12.328], [2.531, 10.334, 17.07], [3.576, 8.343, 17.14], [4.797, 4.702, 20.848], [7.397, 6.029, 16.474], [1.026, 3.096, 18.22], [4.084, 4.437, 15.026], [3.682, 2.953, 20.561], [0.956, 9.951, 20.358], [8.605, 4.701, 22.368], [4.791, 1.2, 20.842], [7.507, 8.042, 18.338], [8.956, 8.204, 16.824], [0.913, 4.703, 22.323], [4.929, 9.782, 16.618], [8.93, 6.453, 20.558], [8.372, 0.869, 15.655], [4.5, 7.598, 10.566], [7.785, 2.58, 13.682], [1.028, 2.308, 15.03], [7.528, 4.598, 18.614], [5.23, 3.056, 16.835], [9.788, 7.836, 14.902], [7.909, 7.329, 13.552], [0.363, 2.637, 10.637], [5.918, 5.17, 11.612], [4.547, 6.496, 16.863], [10.033, 4.119, 13.519], [6.367, 3.803, 14.976], [4.512, 2.822, 10.528]]}, "notes_on_the_results": {"known_limit": "Where our DFT code holds a lanthanide's 4f shell in the core, it uses pslibrary's PAW files with an added f projector. That projector was set by agreement with VASP, so a repeat in VASP isn't wholly independent. "}, "run_times": ["melt and quench of 2 cells with the learned potential PET-MAD, 64 runs (158 atoms): 2,603 to 5,170 s each on 4 vCPUs (AMD EPYC, Intel Xeon).", "r²SCAN relaxation in our DFT code, 127 runs (158 atoms): 119 to 779 s each on 16 vCPUs (AMD EPYC, Intel Xeon).", "HSE06 single point in our DFT code, 4 runs (158 atoms): 431 to 1,361 s each on 16 vCPUs (AMD EPYC, Intel Xeon)."]}